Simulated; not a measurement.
{"formula": "Pr4O3Br4", "space_group": "Pmm2", "property": "refractive index and optical absorption", "method": {"name": "r²SCAN by independent particles, moved to HSE06's gap, without excitons, local fields, phonons or spin–orbit coupling", "program": "our DFT code", "known_error": "We have no test with 4f electrons held in the core, and in our tests on 54 other crystals with direct gaps over 1.2 eV, it missed the refractive index measured below the gap by 3% on average."}, "notes": ["Local fields would lower the index and the absorption most for light polarised perpendicular to its layers. In our tests on four layered semiconductors, that index less the one within the layers was 0.2 to 0.6 too high, so a large birefringence may be half the real one, and a small one many times too small or of the wrong sign. The 4f electrons of Pr are held in the core, so every transition from or to them is missing, and the real crystal can absorb light below these onsets.", "The onsets share the error of HSE06's gap. In our tests on six semiconductors with 4f electrons in the core, HSE06's gap was narrower than the measured one, mostly an edge of absorption, by 0.35 eV on average and by up to 0.6.", "Coordinates of k are in the reciprocal axes of the conventional cell.", "The remaining notes are on the crystal's structure and ground state.", "Pr is calculated as trivalent, with its 4f electrons held in the core, so their moment and levels are left out. Its PAW file is pslibrary's, regenerated with an added f projector that was set by agreement with VASP.", "Pr's filled 4f level can really lie above the anions' bands, and narrow the gap greatly."], "structure": {"cell": {"a": 4.045, "b": 8.117, "c": 7.793}, "sites": [["Pr", "1a", 0, 0, -0.0096], ["Pr", "1b", 0, 0.5, 0], ["Pr", "2h", 0.5, 0.2483, 0.6779], ["O", "1c", 0.5, 0, 0.8364], ["O", "2g", 0, 0.2563, 0.8368], ["Br", "1a", 0, 0, 0.4811], ["Br", "1b", 0, 0.5, 0.4912], ["Br", "2h", 0.5, 0.2508, 0.1889]], "relaxed_in": "r²SCAN", "starting_structure": "a calculated one from the Open Quantum Materials Database"}, "values": {"refractive_index_at_long_wavelengths": 2.36, "electronic_permittivity": 5.55, "refractive_index_at_589_nm": 2.71, "refractive_index_at_589_nm_by_polarisation": {"along a": 2.96, "along b": 2.7, "along c": 2.47}, "birefringence_at_long_wavelengths": 0.129, "birefringence_at_589_nm": 0.488, "abbe_number": null, "onset_of_direct_absorption_at_1_per_μm_eV": 1.78, "onset_above_band_gap_eV": 0.46, "onset_of_direct_absorption_at_10_per_μm_eV": 2.02, "direct_absorption_at_589_nm_per_μm": 11, "efficiency_of_an_ideal_solar_cell_0.5_μm_thick_by_direct_absorption_percent": 18.7}, "ground_state": {"method": "r²SCAN", "program": "our DFT code", "energy_above_hull_meV_per_atom": 0, "magnetic_order_without_4f_moments": "none"}, "notes_on_the_results": {"notes": ["Every transition is moved up by 0.41 eV, which makes the least direct gap 1.77 eV, as in HSE06. The band gap in HSE06 is 1.32 eV, and without phonons nothing is absorbed between the two.", "The transition across r²SCAN's least direct gap, at the zone-boundary point k = (0, 0.5, 0), is weak: its Kane energy 2|p|²/m is 0.22 eV, as a mean over polarisations (0.00 along a, 0.00 along b and 0.67 along c). The first transition at that point whose mean Kane energy is 1 eV or more lies 0.73 eV higher.", "Some polarisation reaches 1 per μm at 1.77 eV, and at 1.95 eV all of them do, a spread of 0.18 eV. By axis, it is first reached at 1.81 eV along a, 1.95 eV along b and 1.77 eV along c.", "Up to 9 eV, the mean ε₂, smoothed by 0.1 eV, has peaks of 3.2 at 2.7 eV, 1.9 at 4.4 eV and 7.3 at 7.9 eV.", "Light of 589 nm lies above the direct gap, so the index there is the real part of a complex one, which we haven't tested and which can change fast with the wavelength. The mean index doesn't rise from 656 nm to 486, where it is 2.86 and 2.45, so it has no Abbe number.", "Sunlight (AM1.5G) offers 35.4 mA/cm² above the band gap of 1.32 eV, of which a film 500 nm thick on a mirror, with no reflection at its front, absorbs 20.1 by direct transitions. With only the radiative loss of a perfect absorber with that gap, a film's efficiency would be 18.7%. With so indirect a gap a real film also absorbs with a phonon's help, as silicon does, and could be far more efficient.", "The remaining notes are on the crystal's structure and ground state.", "At its size, the gap in r²SCAN is typically 20 to 40% too narrow, by our tests, and can be under half the real one."]}, "run_times": {"this_property": ["Our DFT code, HSE06 single point with band energies (11 atoms, 72 k-points, bands at 5 k-points): 5.5 min on 16 vCPUs (Intel Xeon).", "Our DFT code, r²SCAN single point with independent-particle optics, 2 runs (11 atoms, 144 k-points): 55 s (1 k-point for the optics, 37 empty bands) and 16 min (68 empty bands, k·p interpolation between the k-points) on 4 vCPUs (Intel Xeon).", "Together these used 2.6 vCPU-hours."]}}